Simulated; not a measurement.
{"formula": "BiScO3", "space_group": "Pcca", "property": "orbital make-up of the electronic states", "method": {"name": "r²SCAN, with Löwdin's projections of the states", "program": "our DFT code", "known_error": "In our tests on 61 crystals, our DFT code and VASP agreed within 0.05 eV on a centre and 1 point on a share nine times in ten, but another choice of orbitals often changes a share by 10 to 60% of itself, and typically moves a centre by 0.1 eV, or by 0.3 for an early metal's d and 0.7 for a metal's p."}, "notes": ["Our DFT code projects the states on free atoms' orbitals, made orthogonal by Löwdin's method, and our own script averages over energy, so counts and shares are approximate.", "A shell's centre is the mean energy of the middle 80% of its filled states, over all its element's atoms, and its marks are the means around their 10% and 90% points. Its count includes its share of the bonds, so a formally empty shell has one too.", "What a shell has below the lowest energy that is counted, as in the 2s bands of N, O and F, is left out, so its count can be short.", "Energies are from the valence-band top, and states are counted down to −12 eV, or −17 for Bi 6s. A shell may have gaps between its marks, so its centre is a mean and needn't be a level. Weight in a distant band can pull a mark far out, and the centre too.", "The shares of the highest filled and the lowest empty state are means over any states that are degenerate with them. Those within 0.3 eV can differ, since a flatter band nearby can outweigh that state.", "The rest of the states lies in shells that aren't named, such as most elements' outer s, or in no orbital, as between the atoms. Most metals' empty p shells aren't projected on, so their neighbours' counts and shares take in part of that weight.", "The d shell of Sc is wide enough to take in part of the neighbours' states, so its weight in the filled states can be too high.", "These states are calculated without spin–orbit coupling, which would split Bi 6p.", "The remaining notes are on the crystal's structure and ground state.", "With spin–orbit coupling a gap in r²SCAN is usually too narrow, so it needn't be nearer the real one than the gap without."], "structure": {"cell": {"a": 5.447, "b": 5.465, "c": 10.159}, "sites": [["Bi", "4d", 0.25, 0, 0.1102], ["Sc", "4e", 0.25, 0.5, 0.373], ["O", "4c", 0, 0.3669, 0.25], ["O", "8f", 0.0642, 0.2289, 0.9652]], "relaxed_in": "r²SCAN", "starting_structure": "a calculated one from the Open Quantum Materials Database"}, "values": {"filled_shells": {"Bi 6s": {"electrons_per_atom": 1.7, "centre_eV": -8.24, "lower_mark_eV": -10.1, "upper_mark_eV": -1.0}, "Bi 6p": {"electrons_per_atom": 1.4, "centre_eV": -3.59, "lower_mark_eV": -4.7, "upper_mark_eV": -1.4}, "Sc 3d": {"electrons_per_atom": 1.2, "centre_eV": -2.46, "lower_mark_eV": -4.3, "upper_mark_eV": -1.2}, "O 2p": {"electrons_per_atom": 5.0, "centre_eV": -2.33, "lower_mark_eV": -4.5, "upper_mark_eV": -0.8}}, "shares_within_0.3_eV_of_the_valence_band_top_percent": {"O 2p": 79, "Bi 6s": 11, "Bi 6p": 6, "Sc 3d": 2, "the rest": 2}, "shares_within_0.3_eV_of_the_conduction_band_bottom_percent": {"Bi 6p": 60, "Sc 3d": 6, "O 2p": 5, "the rest": 28}, "shares_of_the_highest_filled_state_percent": {"O 2p": 78, "Bi 6s": 13, "Bi 6p": 7, "Sc 3d": 1, "the rest": 1}, "shares_of_the_lowest_empty_state_percent": {"Bi 6p": 61, "Sc 3d": 6, "O 2p": 3, "the rest": 30}}, "ground_state": {"method": "r²SCAN", "program": "our DFT code", "energy_above_hull_meV_per_atom": 89, "magnetic_order": "none"}, "notes_on_the_results": {"notes": ["The remaining notes are on the crystal's structure and ground state.", "Another structure of this formula, one from the Materials Project in space group C2/c, lies 64 meV per atom below the crystal.", "Without spin–orbit coupling, a wide gap in r²SCAN of an oxide of Bi is typically within about 10% of the measured edge of absorption."]}, "run_times": {"this_property": ["Our DFT code, r²SCAN single point with density of states (20 atoms, 75 k-points, 600-point k-mesh for the density of states): 17 s on 16 vCPUs (AMD EPYC)."]}}